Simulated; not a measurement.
{"formula": "RbGe3As3", "space_group": "Pnma", "property": "electric field gradients and quadrupole couplings", "method": {"name": "r²SCAN+rVV10", "program": "dft", "known_error": "In our tests on 74 crystals, 83 quadrupole couplings of various elements lay typically 10% from the measured ones, and within 25% four times in five, though small ones can be far off."}, "notes": ["The gradients are for atoms at rest. Vzz is the tensor's principal value of largest size. A coupling is the size of eQVzz/h, for the isotope's tabulated quadrupole moment Q (Stone, IAEA, INDC(NDS)-0833, 2021). A site's number counts its element's sites in the structure's order."], "caution": "Some of these results are doubtful; see the notes after them.", "structure": {"cell": {"a": 9.999, "b": 3.823, "c": 19.118}, "sites": [["Rb", "4c", 0.2265, 0.25, 0.0424], ["Ge", "4c", 0.0181, 0.25, 0.6336], ["Ge", "4c", 0.311, 0.25, 0.342], ["Ge", "4c", 0.4117, 0.25, 0.7446], ["As", "4c", 0.0409, 0.25, 0.8663], ["As", "4c", 0.1156, 0.25, 0.4164], ["As", "4c", 0.2406, 0.25, 0.2209]], "relaxed_in": "r²SCAN+rVV10", "starting_structure": "a calculated one from the Materials Project"}, "values": {"sites": {"Rb": {"Vzz_1e21_V_per_m2": -3.54, "asymmetry": 0.97, "isotope": "87Rb", "quadrupole_coupling_size_MHz": 11.4, "highest_NQR_line_MHz": 6.54}, "Ge1": {"Vzz_1e21_V_per_m2": -9.61, "asymmetry": 0.17, "isotope": "73Ge", "quadrupole_coupling_size_MHz": 45.5, "highest_NQR_line_MHz": 7.57}, "Ge2": {"Vzz_1e21_V_per_m2": -3.15, "asymmetry": 0.93, "isotope": "73Ge", "quadrupole_coupling_size_MHz": 14.9, "highest_NQR_line_MHz": 2.3}, "Ge3": {"Vzz_1e21_V_per_m2": -5.83, "asymmetry": 0.66, "isotope": "73Ge", "quadrupole_coupling_size_MHz": 27.6, "highest_NQR_line_MHz": 4.44}, "As1": {"Vzz_1e21_V_per_m2": -11.1, "asymmetry": 0.23, "Vzz_axis": "at 62° to its shortest bond (to Ge)", "isotope": "75As", "quadrupole_coupling_size_MHz": 83.4, "highest_NQR_line_MHz": 42.1}, "As2": {"Vzz_1e21_V_per_m2": 14.8, "asymmetry": 0.84, "Vzz_axis": "at 16° to its shortest bond (to Ge)", "isotope": "75As", "quadrupole_coupling_size_MHz": 111, "highest_NQR_line_MHz": 61.9}, "As3": {"Vzz_1e21_V_per_m2": -7.4, "asymmetry": 0.07, "Vzz_axis": "at 56° to its shortest bond (to Ge)", "isotope": "75As", "quadrupole_coupling_size_MHz": 55.6, "highest_NQR_line_MHz": 27.8}}}, "ground_state": {"method": "r²SCAN+rVV10", "program": "dft", "energy_above_hull_meV_per_atom": 0, "magnetic_order": "none"}, "notes_on_the_results": {"notes": ["By Löwdin's projections, As1's p orbital along the axis of Vzz holds 1.42 electrons, and the two across it 1.11 each on average; As2's p orbital along the axis of Vzz holds 1.04 electrons, and the two across it 1.30 each on average; As3's p orbital along the axis of Vzz holds 1.28 electrons, and the two across it 1.09 each on average. These counts move charge from anions to cations, so they compare only between sites with like neighbours, and to about 0.03 electron. In our tests such counts followed large changes of a gradient, but not always those of about 10%.", "Where the asymmetry is near 1, Vzz's sign and axis say little.", "The remaining notes are on the crystal's structure and ground state.", "At its size, the gap in r²SCAN+rVV10 is typically 20 to 40% too narrow, by our tests, and can be under half the real one."]}, "run_times": {"this_property": ["r²SCAN+rVV10 single point with electric field gradients (28 atoms, 72 k-points): 29 s on 16 vCPUs (AMD EPYC).", "r²SCAN+rVV10 single point (28 atoms, 72 k-points): 44 s on 16 vCPUs (AMD EPYC).", "Together these used 19 vCPU-minutes."]}}